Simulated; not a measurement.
{"material": "Pnma NiGe(101) on I4/mmm TaNi₂(112)", "family": "joints between two conductors", "design": {"substrate": "TaNi2", "film": "NiGe", "fit": 1}, "method": "One abrupt interface between two stoichiometric slabs in vacuum, at 0 K, with the film strained to the substrate. Indices are on the axes of each space group's standard setting. Each crystal was relaxed beforehand in r²SCAN+rVV10 in VASP. The learned potential PET-MAD ranked its faces and endings, and with D3 chose the arrangement, and but for magnetic metals and some other magnets set the film's thinning and inner displacements and each slab's far face, which DFT holds as they are. r²SCAN+rVV10 in our DFT code (PAW, 480 eV, dipole correction) relaxed up to 6 Å on each side of the interface, and the same atoms of each slab alone, for up to three pairs of endings. The values are those of the pair with the highest work of separation less the cost of its two cuts, which is the potential's less what the bare slabs gain in DFT.", "check_against_measurements": {"summary": "The works were compared with published values for 30 pairs. The 6 pairs of solid elements, whose values rest on estimated surface energies, were 0.27 J/m² off (root mean square), but the 24 of a metal on a carbide, nitride or boride, mostly measured as liquid drops and then raised by 28% (the median by which the solid metals' calculated surface energies exceed their liquids' measured surface tensions), were 1.3 J/m² too high on average, and their differences hardly beat predicting none (1.15 against 1.26 J/m²). The work functions of 41 faces, nearly all of elements, were 0.31 eV off, and 0.11 eV too low on average. Works between other compounds, and the distance, are unchecked. About a fifth of the library was added after this comparison: most of its magnets, ordered alloys and semimetals, every crystal of over 24 atoms, and those with Pr, Nd or a noble gas.", "properties": {"work of separation": {"bar": "missed, with an error in a change of 1.18 J/m², against a bar of 0.45 and 1.44 for predicting no change", "least_change_taken_as_resolved": "1.45 J/m²"}, "contact potential": {"bar": "missed, with an error in a change of 0.41 eV, against a bar of 0.30 and 0.82 for predicting no change", "least_change_taken_as_resolved": "0.45 eV"}}}, "warnings": ["Nothing tests how far the two crystals would react in time, or whether this interface could be grown. Other faces, endings or oxygen contents can give very different values."], "substrate": {"formula": "TaNi2", "space_group": "I4/mmm", "lattice_lengths_A": [3.135, 3.135, 7.807], "face": "(112)", "cells_in_the_ending": 1, "outer_planes_before_relaxing": "Ni, Ta at 0.6 Å, Ni at 1.3 Å, Ni at 1.9 Å", "on_the_relaxed_bare_face": "each element's outermost atom lies at a depth of 0.0 Å for Ni and 0.4 Å for Ta", "bare_work_function_eV": 3.86}, "film": {"formula": "NiGe", "space_group": "Pnma", "lattice_lengths_A": [5.315, 3.426, 5.777], "face": "(101)", "cells_in_the_ending": 1, "outer_planes_before_relaxing": "Ni₂Ge, Ge at 0.8 Å, Ge at 1.6 Å, Ni₂Ge at 2.4 Å", "on_the_relaxed_bare_face": "each element's outermost atom lies at a depth of 0.0 Å for Ge and 0.1 Å for Ni", "note": "The lattice lengths are the unstrained crystal's, and the bare levels the strained film's.", "bare_work_function_eV": 4.75}, "fit": "3 cells of NiGe(101) on 4 of TaNi₂(112), with [1-1-1] along [1-10], in 79.6 Å² and 144 atoms; the film is strained by +3.6% and −4.8% in the plane and +1.3% along its normal", "values": {"work_of_separation_J_per_m2": 3.7, "shortest_distance_across_A": 2.28, "contact_potential_eV": 0.89}, "standard_errors": {"work_of_separation_J_per_m2": 0.08, "contact_potential_eV": 0.3, "shortest_distance_across_A": 0.03}, "definitions": {"work_of_separation_J_per_m2": "The energy to part the interface into two relaxed slabs, with the film still strained.", "shortest_distance_across_A": "The shortest distance between an atom of the substrate and one of the film.", "contact_potential_eV": "The film's work function less the substrate's, on the bare faces that join.", "standard_errors": "Rough allowances for tied endings, a field in a slab, charge in r²SCAN's bands or a semimetal's gap on the k-mesh. They aren't statistical, and leave out the method's own error."}, "search": ["the learned potential PET-MAD, with D3's dispersion, relaxed 96 placings of 6 pairs of endings, and has a work of separation of 3.94 J/m² for this one", "TaNi₂ ends, before relaxing and in one cell of its face, in Ni, Ta at 0.6 Å, Ni at 1.3 Å, Ni at 1.9 Å", "NiGe ends, before relaxing and in one cell of its face, in Ni₂Ge, Ge at 0.8 Å, Ge at 1.6 Å, Ni₂Ge at 2.4 Å"], "other_endings": ["in the same DFT with TaNi₂ ending in Ni, Ni at 0.6 Å, Ta at 1.3 Å, Ni at 1.9 Å and NiGe ending in Ge, Ni₂Ge at 0.8 Å, Ni₂Ge at 2.3 Å, which ranks 0.03 J/m² behind: contact potential +0.37 eV and work of separation 3.87 J/m², with a bare work function of 4.53 eV for TaNi₂, a bare work function of 4.90 eV for NiGe and Ge–Ni nearest across (its joined cell's furthest atom, of Ge, moved 1.02 Å)", "in the same DFT with TaNi₂ ending in Ta, Ni at 0.6 Å, Ni at 1.3 Å, Ta at 1.9 Å and NiGe ending in Ge, Ni₂Ge at 0.8 Å, Ni₂Ge at 2.3 Å, which ranks 0.22 J/m² behind: contact potential +1.48 eV and work of separation 3.68 J/m², with a bare work function of 3.42 eV for TaNi₂, a bare work function of 4.90 eV for NiGe and Ge–Ni nearest across (its joined cell's furthest atom, of Ni, moved 1.63 Å; less sure, for a rearranged joined cell)", "another pair of endings ties with the first, in this ranking or in the potential's alone, so its values could have come first"], "bonding": "shortest distance across 2.28 Å (Ge–Ni, the film's atom first); contacts within 1.17 times their covalent radii and 0.7 Å of both atoms' shortest: Ge–Ni 11.3 per nm² at 2.28–2.81 Å, Ni–Ni 18.8 per nm² at 2.39–2.81 Å, Ni–Ta 12.6 per nm² at 2.42–3.10 Å, Ge–Ta 7.5 per nm² at 2.59–2.93 Å", "structure": {"cell_A": [[-8.867, 0.0, 0.0], [-4.433, -8.978, 0.0], [0.0, 0.0, 35.84]], "symbols": "Ni Ta Ni Ni Ta Ni Ni Ta Ni Ni Ta Ni Ni Ta Ni Ni Ta Ni Ni Ta Ni Ni Ta Ni Ni Ta Ni Ni Ta Ni Ni Ta Ni Ni Ta Ni Ni Ta Ni Ni Ta Ni Ni Ta Ni Ni Ta Ni Ni Ta Ni Ni Ta Ni Ni Ta Ni Ni Ta Ni Ni Ta Ni Ni Ta Ni Ni Ta Ni Ni Ta Ni Ni Ni Ge Ge Ge Ge Ni Ni Ni Ni Ge Ge Ge Ge Ni Ni Ni Ni Ge Ge Ge Ge Ni Ni Ni Ni Ge Ge Ge Ge Ni Ni Ni Ni Ge Ge Ge Ge Ni Ni Ni Ni Ge Ge Ge Ge Ni Ni Ni Ni Ge Ge Ge Ge Ni Ni Ni Ni Ge Ge Ge Ge Ni Ni Ni Ni Ge Ge Ge Ge Ni Ni", "substrate_atoms": 72, "positions_from_the_learned_potential_A": [[-8.88, -0.28, 6.79], [-6.66, -3.47, 7.22], [-4.44, -2.45, 7.92], [-6.66, -1.19, 8.31], [-8.87, -0.15, 9.14], [-6.65, -3.42, 9.65], [-8.87, -2.38, 10.46], [-6.65, -1.2, 11.03], [-4.43, -0.1, 11.71], [-6.66, -3.39, 12.24], [-8.89, -2.32, 12.99], [-6.7, -1.13, 13.54], [-0.05, -0.06, 14.24], [-6.62, -3.34, 14.83], [-4.33, -2.28, 15.59], [-6.51, -1.07, 16.15], [-9.02, -4.63, 16.85], [-6.97, -3.21, 17.29], [-4.44, -0.28, 6.79], [-2.22, -3.47, 7.22], [-8.87, -2.45, 7.92], [-2.22, -1.19, 8.31], [-4.44, -0.15, 9.14], [-2.22, -3.42, 9.65], [-4.44, -2.38, 10.46], [-2.22, -1.2, 11.03], [-8.87, -0.1, 11.71], [-2.23, -3.39, 12.26], [-4.44, -2.32, 12.99], [-2.27, -1.16, 13.63], [-4.52, -0.08, 14.27], [-2.19, -3.36, 14.91], [-8.81, -2.32, 15.61], [-2.19, -1.17, 16.59], [-4.6, -4.57, 16.89], [-2.44, -3.47, 17.43], [-8.88, -4.77, 6.79], [-6.66, -7.96, 7.22], [-4.44, -6.94, 7.92], [-6.66, -5.68, 8.31], [-8.87, -4.64, 9.14], [-6.65, -7.91, 9.65], [-8.87, -6.87, 10.46], [-6.65, -5.69, 11.03], [-4.43, -4.59, 11.71], [-6.63, -7.9, 12.24], [-8.86, -6.8, 12.96], [-6.6, -5.62, 13.51], [-8.8, -4.54, 14.3], [-6.69, -7.89, 14.81], [-4.56, -6.8, 15.61], [-6.82, -5.53, 15.98], [-8.78, -8.86, 16.78], [-6.58, -7.59, 17.22], [-4.44, -4.77, 6.79], [-11.09, -7.96, 7.22], [-8.87, -6.94, 7.92], [-11.09, -5.68, 8.31], [-4.44, -4.64, 9.14], [-11.09, -7.91, 9.65], [-4.44, -6.87, 10.46], [-11.08, -5.69, 11.03], [-8.87, -4.59, 11.71], [-11.07, -7.89, 12.24], [-4.42, -6.79, 12.99], [-11.03, -5.6, 13.53], [-4.37, -4.57, 14.36], [-11.12, -7.86, 14.83], [-8.96, -6.78, 15.49], [-11.24, -5.59, 16.04], [-8.85, -0.04, 16.73], [-11.19, -7.7, 17.3], [-8.83, -3.17, 28.9], [-11.8, -6.16, 28.87], [-6.66, -2.4, 29.05], [-2.15, -3.96, 28.5], [-8.34, -4.8, 27.37], [-5.35, -3.46, 26.78], [-7.61, -2.66, 26.6], [-10.53, -5.63, 26.62], [-5.58, -1.74, 25.11], [-8.5, -4.73, 25.05], [-10.8, -3.93, 24.99], [-7.78, -2.6, 24.31], [-5.08, -3.38, 23.52], [-9.46, -4.99, 22.74], [-2.88, -4.25, 22.69], [-7.26, -4.26, 22.66], [-9.74, -3.19, 21.09], [-5.16, -3.41, 21.28], [-7.51, -2.5, 21.05], [-3.0, -4.18, 20.33], [-9.11, -4.74, 19.44], [-5.78, -3.65, 19.15], [-9.15, -2.34, 18.14], [-11.36, -5.66, 18.6], [-1.44, -0.17, 28.9], [-4.41, -3.16, 28.87], [-12.57, -8.38, 29.05], [-3.63, -0.96, 28.5], [-0.96, -1.81, 27.37], [-6.83, -0.47, 26.78], [-4.65, -8.65, 26.6], [-3.14, -2.64, 26.62], [-11.49, -7.73, 25.11], [-1.11, -1.74, 25.05], [-3.41, -0.94, 24.99], [-4.82, -8.59, 24.31], [-6.55, -0.35, 23.42], [-2.06, -2.04, 22.82], [-4.34, -1.28, 22.74], [-8.76, -1.23, 22.65], [-2.38, -0.35, 21.14], [-6.77, -0.27, 21.11], [-4.6, -8.51, 21.01], [-4.55, -1.28, 20.45], [-2.29, -1.91, 19.22], [-7.3, -1.08, 18.71], [-5.52, -8.97, 18.94], [-4.49, -2.05, 18.05], [-7.35, -6.16, 28.9], [-5.89, -0.17, 28.87], [-5.18, -5.39, 29.05], [-9.54, -6.95, 28.5], [-6.87, -7.79, 27.37], [-3.87, -6.45, 26.78], [-6.13, -5.65, 26.6], [-9.05, -8.63, 26.62], [-4.1, -4.74, 25.11], [-7.02, -7.72, 25.05], [-9.32, -6.92, 24.99], [-6.3, -5.6, 24.31], [-3.62, -6.37, 23.41], [-8.03, -8.03, 22.77], [-10.3, -7.18, 22.65], [-5.83, -7.24, 22.65], [-8.22, -6.3, 21.1], [-3.76, -6.33, 21.08], [-6.04, -5.58, 20.96], [-10.45, -7.06, 20.29], [-7.7, -7.82, 19.29], [-4.6, -6.77, 18.54], [-6.93, -5.58, 18.6], [-9.86, -8.82, 18.96]], "relaxed_positions_A": [[-8.88, -0.28, 6.79], [-6.66, -3.47, 7.22], [-4.44, -2.45, 7.92], [-6.66, -1.19, 8.31], [-8.87, -0.15, 9.14], [-6.65, -3.42, 9.65], [-8.87, -2.38, 10.46], [-6.65, -1.2, 11.03], [-4.43, -0.1, 11.71], [-6.66, -3.41, 12.26], [-8.88, -2.33, 12.99], [-6.68, -1.16, 13.6], [-0.04, -0.06, 14.22], [-6.61, -3.36, 14.88], [-4.37, -2.28, 15.59], [-6.51, -1.08, 16.28], [-9.01, -4.66, 16.85], [-7.0, -3.23, 17.35], [-4.44, -0.28, 6.79], [-2.22, -3.47, 7.22], [-8.87, -2.45, 7.92], [-2.22, -1.19, 8.31], [-4.44, -0.15, 9.14], [-2.22, -3.42, 9.65], [-4.44, -2.38, 10.46], [-2.22, -1.2, 11.03], [-8.87, -0.1, 11.71], [-2.23, -3.42, 12.28], [-4.44, -2.33, 12.99], [-2.24, -1.18, 13.62], [-4.48, -0.07, 14.25], [-2.2, -3.38, 14.92], [-8.8, -2.33, 15.6], [-2.21, -1.2, 16.56], [-4.58, -4.58, 16.89], [-2.42, -3.47, 17.39], [-8.88, -4.77, 6.79], [-6.66, -7.96, 7.22], [-4.44, -6.94, 7.92], [-6.66, -5.68, 8.31], [-8.87, -4.64, 9.14], [-6.65, -7.91, 9.65], [-8.87, -6.87, 10.46], [-6.65, -5.69, 11.03], [-4.43, -4.59, 11.71], [-6.63, -7.92, 12.26], [-8.86, -6.8, 12.97], [-6.6, -5.63, 13.54], [-8.81, -4.54, 14.28], [-6.68, -7.91, 14.82], [-4.54, -6.8, 15.62], [-6.81, -5.55, 16.01], [-8.78, -8.88, 16.79], [-6.58, -7.64, 17.24], [-4.44, -4.77, 6.79], [-11.09, -7.96, 7.22], [-8.87, -6.94, 7.92], [-11.09, -5.68, 8.31], [-4.44, -4.64, 9.14], [-11.09, -7.91, 9.65], [-4.44, -6.87, 10.46], [-11.08, -5.69, 11.03], [-8.87, -4.59, 11.71], [-11.08, -7.92, 12.28], [-4.42, -6.79, 12.99], [-11.03, -5.62, 13.54], [-4.37, -4.56, 14.33], [-11.11, -7.89, 14.86], [-8.94, -6.77, 15.49], [-11.22, -5.6, 16.03], [-8.86, -0.07, 16.71], [-11.22, -7.71, 17.33], [-8.87, -3.16, 28.94], [-11.84, -6.15, 28.91], [-6.7, -2.4, 29.09], [-2.19, -3.95, 28.54], [-8.38, -4.8, 27.41], [-5.39, -3.46, 26.82], [-7.65, -2.66, 26.65], [-10.57, -5.63, 26.66], [-5.62, -1.74, 25.15], [-8.54, -4.73, 25.1], [-10.84, -3.93, 25.03], [-7.82, -2.6, 24.35], [-5.11, -3.37, 23.57], [-9.48, -5.02, 22.79], [-2.9, -4.25, 22.73], [-7.28, -4.27, 22.71], [-9.73, -3.25, 21.17], [-5.18, -3.4, 21.33], [-7.5, -2.52, 21.1], [-3.01, -4.19, 20.37], [-9.11, -4.71, 19.43], [-5.68, -3.69, 19.15], [-9.17, -2.34, 18.08], [-11.37, -5.63, 18.6], [-1.48, -0.17, 28.94], [-4.45, -3.16, 28.91], [-12.61, -8.38, 29.09], [-3.67, -0.96, 28.54], [-1.0, -1.8, 27.41], [-6.87, -0.47, 26.82], [-4.69, -8.64, 26.65], [-3.18, -2.64, 26.66], [-11.53, -7.73, 25.15], [-1.15, -1.73, 25.1], [-3.45, -0.93, 25.03], [-4.86, -8.59, 24.35], [-6.59, -0.35, 23.46], [-2.1, -2.05, 22.85], [-4.38, -1.26, 22.74], [-8.79, -1.23, 22.68], [-2.39, -0.34, 21.16], [-6.79, -0.25, 21.14], [-4.61, -8.49, 21.03], [-4.54, -1.3, 20.44], [-2.26, -1.92, 19.22], [-7.45, -1.01, 18.83], [-5.5, -8.96, 18.96], [-4.42, -2.07, 18.06], [-7.39, -6.16, 28.94], [-5.93, -0.17, 28.91], [-5.22, -5.39, 29.09], [-9.58, -6.95, 28.54], [-6.91, -7.79, 27.41], [-3.91, -6.45, 26.82], [-6.17, -5.65, 26.65], [-9.09, -8.62, 26.66], [-4.14, -4.73, 25.15], [-7.06, -7.72, 25.1], [-9.36, -6.92, 25.03], [-6.34, -5.59, 24.35], [-3.64, -6.36, 23.46], [-8.05, -8.02, 22.8], [-10.32, -7.19, 22.65], [-5.85, -7.24, 22.68], [-8.23, -6.28, 21.11], [-3.73, -6.35, 21.13], [-6.03, -5.57, 20.98], [-10.42, -7.07, 20.24], [-7.72, -7.84, 19.31], [-4.58, -6.79, 18.53], [-6.91, -5.6, 18.61], [-9.9, -8.89, 18.94]], "largest_force_eV_per_A": 0.03}, "run_times": ["structure search with the learned potential PET-MAD and D3 (144 atoms): 354 s on 16 vCPUs (Intel Xeon).", "r²SCAN+rVV10 relaxation of a slab in our DFT code, 8 runs (72 to 144 atoms): 40 to 373 s each on 16 vCPUs (AMD EPYC, Intel Xeon).", "r²SCAN+rVV10 single point of a slab in our DFT code, 8 runs (72 to 144 atoms): 31 to 504 s each on 16 vCPUs (AMD EPYC, Intel Xeon)."]}